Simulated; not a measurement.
{"formula": "Sc4C5", "space_group": "Pbam", "property": "electric field gradients and quadrupole couplings", "method": {"name": "r²SCAN", "program": "dft", "known_error": "In our tests on 74 crystals, 83 quadrupole couplings of various elements lay typically 10% from the measured ones, and within 25% four times in five, though small ones can be far off."}, "notes": ["The gradients are for atoms at rest. Vzz is the tensor's principal value of largest size. A coupling is the size of eQVzz/h, for the isotope's tabulated quadrupole moment Q (Stone, IAEA, INDC(NDS)-0833, 2021). A site's number counts its element's sites in the structure's order.", "At C1, C2 and C3, a coarser mesh of k-points may change the gradient by up to a quarter, or by 0.04 × 10²¹ V/m² where it is small."], "caution": "Some of these results are doubtful; see the notes after them.", "values": {"sites": {"Sc1": {"Vzz_1e21_V_per_m2": -3.59, "asymmetry": 0.86, "Vzz_axis": "at 21° to its shortest bond (to C)", "isotope": "45Sc", "quadrupole_coupling_size_MHz": 19.1, "highest_NQR_line_MHz": 3.77}, "Sc2": {"Vzz_1e21_V_per_m2": -3.73, "asymmetry": 0.6, "Vzz_axis": "towards a neighbouring C", "isotope": "45Sc", "quadrupole_coupling_size_MHz": 19.9, "highest_NQR_line_MHz": 4.1}, "C1": {"Vzz_1e21_V_per_m2": 0.62, "asymmetry": 0.61}, "C2": {"Vzz_1e21_V_per_m2": -4.96, "asymmetry": 0.16}, "C3": {"Vzz_1e21_V_per_m2": -3.82, "asymmetry": 0.03}}}, "structure": {"cell": {"a": 6.122, "b": 11.16, "c": 3.383}, "sites": [["Sc", "4g", 0.1048, 0.1937, 0], ["Sc", "4h", 0.2402, 0.9569, 0.5], ["C", "2a", 0, 0, 0], ["C", "4h", 0.096, 0.6502, 0.5], ["C", "4h", 0.1417, 0.7664, 0.5]], "relaxed_in": "r²SCAN", "starting_structure": "a calculated one from the Open Quantum Materials Database"}, "ground_state": {"method": "r²SCAN", "program": "dft", "energy_above_hull_meV_per_atom": 19, "magnetic_order": "none"}, "notes_on_the_results": {"notes": ["Where the asymmetry is near 1, Vzz's sign and axis say little."]}, "run_times": {"this_property": ["r²SCAN single point with electric field gradients, 2 runs (18 atoms): 8 s (396 k-points) and 15 s (832 k-points) on 16 vCPUs (AMD EPYC)."]}}